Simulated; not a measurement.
{"formula": "Ba2BiSbO6", "space_group": "R-3", "property": "Bader charges", "method": {"name": "r²SCAN, with Bader's analysis of the density", "program": "our DFT code", "known_error": "In our tests on over 100 crystals, our DFT code's and VASP's mean charges of an element differed by 0.01 e in the median, and by about 0.3 e at most, in perchlorates, where our DFT code's match a calculation with all the electrons."}, "notes": ["A Bader charge is not an oxidation state: in a salt it's usually smaller, and in an alloy it also counts how the atoms share the space.", "Our own script averages the atoms' charges, and gives any maximum of the density on a bond between two like atoms of a non-metal or metalloid to those atoms.", "The values leave out spin–orbit coupling.", "The remaining notes are on the crystal's structure and ground state.", "With spin–orbit coupling a gap in r²SCAN is usually too narrow, so it needn't be nearer the real one than the gap without."], "values": {"mean_charges_e": {"Ba": 1.59, "Bi": 1.99, "Sb": 3.0, "O": -1.36}, "mean_basin_volumes_Å3": {"Ba": 23.3, "Bi": 16.3, "Sb": 9.0, "O": 14.2}}, "structure": {"cell": {"a": 6.08, "c": 14.734}, "sites": [["Ba", "6c", 0, 0, 0.2509], ["Bi", "3a", 0, 0, 0], ["Sb", "3b", 0, 0, 0.5], ["O", "18f", 0.027, 0.4679, 0.2447]], "relaxed_in": "r²SCAN", "starting_structure": "a measured one from the Crystallography Open Database"}, "ground_state": {"method": "r²SCAN", "program": "our DFT code", "energy_above_hull_meV_per_atom": 0, "magnetic_order": "none"}, "notes_on_the_results": {"notes": ["The remaining notes are on the crystal's structure and ground state.", "Without spin–orbit coupling, a wide gap in r²SCAN of an oxide of Bi is typically within about 10% of the measured edge of absorption."]}, "run_times": {"this_property": ["Our DFT code, r²SCAN single point with Bader charges (10 atoms, 6×6×6 k-mesh): 11 s on 4 vCPUs (AMD EPYC)."]}}